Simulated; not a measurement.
{"formula": "Cs2SnI6", "space_group": "Fm-3m", "property": "relaxed structure and ground state", "method": {"name": "rev-vdW-DF2", "program": "VASP 6.6.1", "in_general": "The crystal is relaxed with density functional theory in VASP, a plane-wave PAW code, using rev-vdW-DF2, a nonlocal van der Waals functional, with spin. DFT starts from a learned potential's guess (PET-MAD or PET-OMat) where that lies near the starting structure, and from the starting structure too where the guess goes far. A few collinear magnetic orders are tried wherever a moment survives, and the relaxation keeps the starting symmetry unless such an order lowers it. All this is at 0 K, for perfectly ordered crystals, without zero-point energy, spin–orbit coupling or a Hubbard U. VASP gives the energies, forces and stresses, and our own optimiser moves the atoms and the cell, with the stress corrected for the finite cutoff."}, "values": {"volume_Å3_per_atom": 43.56, "density_g_per_cm3": 4.85, "formation_energy_eV_per_atom": -0.945, "band_gap_eV": 0.0, "magnetic_order": "none"}, "structure": {"cell": {"a": 11.618}, "sites": [["Cs", "8c", 0.25, 0.25, 0.25], ["Sn", "4a", 0, 0, 0], ["I", "24e", 0.2496, 0, 0]], "relaxed_in": "rev-vdW-DF2", "starting_structure": "a measured one from the Crystallography Open Database", "before_relaxation": {"space_group": "Fm-3m", "cell": {"a": 11.628}, "sites": [["Cs", "8c", 0.25, 0.25, 0.25], ["Sn", "4a", 0, 0, 0], ["I", "24e", 0.2454, 0, 0]]}}, "measured": ["Measured at an unlisted temperature: a = 11.628 Å (Stoumpos et al., Inorganic Chemistry, 2013; COD 4335642). The relaxed volume is 0.3% smaller. In the measured cell, the relaxed fractional coordinates put every atom within 0.05 Å of its measured place."], "notes_on_the_results": {"notes": ["Relaxed Cs₂SnI₆: space group Fm-3m, 9 atoms in the primitive cell, 43.56 Å³ per atom, 4.85 g/cm³", "Neighbours: Cs has 12 I at 4.11 Å [CsI₁₂ cuboctahedron]. Sn has 6 I at 2.90 Å [SnI₆ octahedron]. I has 1 Sn at 2.90 Å and 4 Cs at 4.11 Å.", "Formation energy: −0.945 eV per atom, from bcc Cs (space group Im-3m), grey Sn (space group Fd-3m) and solid I₂ (space group Cmce).", "Magnetism: no moments survive from a start with parallel spins.", "Band gap (rev-vdW-DF2): none, or under 0.05 eV, as the valence and conduction bands touch or nearly do. The density of states at the Fermi level, averaged over about 0.1 eV, is 0.08 per eV per atom."]}, "run_times": {"this_calculation": ["VASP, rev-vdW-DF2 single point (9 atoms, 16 k-points, spin-polarised, light settings): 45 s on 16 vCPUs (AMD EPYC).", "The learned potential PET-OMat, finite-difference Hessian to precondition DFT's relaxation, 2 runs (9 atoms): 10 to 11 s each on 4 vCPUs (Intel Xeon).", "VASP, rev-vdW-DF2 relaxation, 2 runs (9 atoms): 2.1 min (5×5×5 k-mesh, 3 steps) and 4.8 min (4×4×4 k-mesh, 4 steps) on 16 vCPUs.", "VASP, rev-vdW-DF2 single point with band energies (9 atoms, 5×5×5 k-mesh, bands at 75 k-points): 3.0 min on 16 vCPUs (AMD EPYC).", "Together these used 2.8 vCPU-hours."]}}